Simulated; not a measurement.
{"formula": "Sr2SnTe4", "space_group": "Ama2", "property": "relaxed structure and formation energy", "method": {"name": "r²SCAN+rVV10", "program": "dft"}, "notes": ["A learned potential took the relaxation's first steps, and DFT finished it. No distortion of lower symmetry was looked for, except any that an order of spins or orbitals brings, so the crystal may be unstable against one.", "The values with spin–orbit coupling rest on a further run, with no atom moved. All the others leave it out.", "The hull is built from a list of measured and predicted phases of these elements, in the same method. Most of those were relaxed by a learned potential and then loosely by DFT, which in a few left the potential's cell as it was.", "A label such as Sr1 counts that element's sites, in the structure's order.", "The formation energy is relative to fcc Sr (ferromagnetic in r²SCAN+rVV10, unlike the real metal; the moments lower that metal by about 8 meV per Sr atom), grey Sn and trigonal Te.", "Our list of phases has no other structure of this formula, so none was compared.", "Without spin–orbit coupling, a narrow gap in r²SCAN+rVV10 of a compound of Sb, Te, Hg or Tl can be too wide as well as too narrow.", "With spin–orbit coupling a gap in r²SCAN+rVV10 is usually too narrow, so it needn't be nearer the real one than the gap without."], "structure": {"cell": {"a": 11.284, "b": 11.349, "c": 8.068}, "sites": [["Sr", "4a", 0, 0, 0], ["Sr", "4b", 0.25, 0.2034, 0.4517], ["Sn", "4b", 0.25, 0.2764, 0.9721], ["Te", "4b", 0.25, 0.0628, 0.8021], ["Te", "4b", 0.25, 0.4452, 0.7276], ["Te", "8c", 0.0482, 0.2786, 0.1645]], "relaxed_in": "r²SCAN+rVV10", "before_relaxation": {"source": "a guess, made by putting other elements into another crystal's structure, and relaxing or resizing it with learned potentials", "space_group": "Ama2", "cell": {"a": 11.356, "b": 11.55, "c": 8.101}, "sites": [["Sr", "4a", 0, 0, 0], ["Sr", "4b", 0.25, 0.1999, 0.457], ["Sn", "4b", 0.25, 0.2734, 0.9724], ["Te", "4b", 0.25, 0.0616, 0.8044], ["Te", "4b", 0.25, 0.4407, 0.7292], ["Te", "8c", 0.0511, 0.2704, 0.1684]]}}, "values": {"formation_energy_eV_per_atom": -1.201, "energy_above_hull_meV_per_atom": 48, "cohesive_energy_eV_per_atom": 3.68, "band_gap_eV": 1.13, "gap_is_direct": false, "least_direct_gap_eV": 1.17, "density_g_per_cm3": 5.17, "volume_Å3_per_atom": 36.9, "magnetic_order": "none", "formation_energy_with_spin_orbit_eV_per_atom": -1.196, "band_gap_with_spin_orbit_eV": 0.99, "least_direct_gap_with_spin_orbit_eV": 1.12, "dimensions_of_bonding": 3, "is_polar": true, "nearest_neighbours_Å": {"Sn–Te": 2.75, "Sr–Te": 3.25}, "neighbours": {"Sr1": "8 Te at 3.32 to 3.73 Å [distorted SrTe₈ triangular dodecahedron]", "Sr2": "7 Te at 3.25 to 3.78 Å [1 more Te at 4.25 Å]", "Sn": "4 Te (1 at 2.75, 2 at 2.76 and 1 at 2.78 Å) [SnTe₄ tetrahedron, angles 105 to 113°]", "Te1": "1 Sn at 2.78 Å and 3 Sr (1 at 3.25 and 2 at 3.32 Å)", "Te2": "1 Sn at 2.75 Å and 4 Sr (2 at 3.42, 1 at 3.44 and 1 at 3.53 Å)", "Te3": "1 Sn at 2.76 Å and 4 Sr at 3.36 to 3.78 Å"}, "shortest_distances_of_other_pairs_Å": {"Sr–Sn": 3.96}, "lowest_mixture_of_other_formulas": [{"formula": "SrTe", "space_group": "Fm-3m", "share_of_atoms": 0.571, "formation_energy_eV_per_atom": -2.04, "structure_is_from": "the Materials Project"}, {"formula": "Sn3Te4", "space_group": "R-3m", "share_of_atoms": 0.333, "formation_energy_eV_per_atom": -0.252, "structure_is_from": "Alexandria"}, {"formula": "Te", "share_of_atoms": 0.095}], "energy_above_that_mixture_meV_per_atom": 48}, "notes_on_the_results": {"notes": ["Through its 8 Te, Sr1 shares faces with 2 Sr, edges with 6 Sr and 2 Sn, and corners with 4 Sr and 4 Sn. Through its 7 Te, Sr2 shares faces with 2 Sr, edges with 4 Sr and 2 Sn, and corners with 6 Sr and 3 Sn. Through its 4 Te, Sn shares edges with 4 Sr, and corners with 7 Sr.", "No moments survive from a start with parallel spins.", "The band gap is indirect, from a point near k = (0.33, 0, 0) to the zone-boundary point k = (0, 1, 0). The least direct gap lies at the zone-boundary point k = (0, 1, 0). Here k is in the reciprocal axes of the conventional cell."], "on_the_method": {"known_error": "On compounds with a large volume per atom in our tests, it missed measured formation enthalpies by 0.06 eV per atom and volumes by 1.7% on average. Its competing phases and elements may have used any of our builds. Put on one zero, their energies agreed within 0.13 meV per atom in nine of ten, but about one magnetic run in fifty ended in another state."}}, "run_times": {"relaxation_and_ground_state": ["The learned potential PET-MAD, first guess at the structure, which DFT may not use (14 atoms): 11 s on 4 vCPUs (AMD EPYC).", "r²SCAN+rVV10 single point, 2 runs (14 atoms): 16 s (16 k-points) and 34 s (18 k-points, spin-polarised) on 4 vCPUs (AMD EPYC).", "r²SCAN+rVV10 relaxation, 2 runs (14 atoms): 15 s (96 k-points, 2 steps) and 16 s (18 k-points, 8 steps) on 16 vCPUs (AMD EPYC).", "r²SCAN+rVV10 single point with band energies, 2 runs (14 atoms, 18 k-points): 12 s (bands at 18 k-points) and 18 s (bands at 43 k-points) on 16 vCPUs (AMD EPYC).", "r²SCAN+rVV10+SOC single point with band energies, 2 runs (14 atoms, 16 k-points): 29 s (bands at 12 k-points) and 36 s (with a search for the band edges over many further k-points) on 16 vCPUs (AMD EPYC).", "Together these used 38 vCPU-minutes."]}}